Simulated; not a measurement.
{"formula": "K2Cd(CN)4", "space_group": "Fd-3m", "property": "the elastic constants, and the bulk, shear and Young's moduli", "method": {"name": "small strains, starting from the crystal as relaxed in vdW-DF-cx", "program": "VASP 6.6.1", "run_in": "vdW-DF-cx", "as_run": ["VASP strained the relaxed crystal, in vdW-DF-cx."], "in_general": "The cell is strained slightly along each independent direction, its atoms are relaxed, and the elastic constants are read from the stresses, in the ground state's own method and magnetic order. The moduli are Hill's means for a dense polycrystal at 0 K. They say how a perfect crystal gives at first, and nothing of when it yields or breaks. Our DFT code, VASP or ABINIT gives the forces and stresses, and our own scripts fit the constants to them. Outside our DFT code they also relax the atoms, and they correct VASP's stress for its cutoff."}, "notes": ["VASP strained the relaxed crystal, in vdW-DF-cx."], "values": {"bulk_modulus_in_GPa": 15, "shear_modulus_in_GPa": 3, "Young's_modulus_in_GPa": 8}, "structure": {"origin_choice": 2, "cell": {"a": 12.895}, "sites": [["K", "16c", 0, 0, 0], ["Cd", "8b", 0.375, 0.375, 0.375], ["C", "32e", 0.2766, 0.2766, 0.2766], ["N", "32e", 0.2241, 0.2241, 0.2241]], "relaxed_in": "vdW-DF-cx", "starting_structure": "a calculated one from the Materials Project"}, "notes_on_the_results": {"notes": ["Elastic constants in GPa (atoms relaxed under strains of about 1%): C₁₁ = 19.9, C₁₂ = 13.1, C₄₄ = 2.5.", "A polycrystal, by Hill's mean: bulk modulus 15.3 GPa, shear modulus 2.8 GPa, Young's modulus 8.0 GPa, Poisson's ratio 0.41."]}, "run_times": {"this_calculation": ["The learned potential PET-OMat, finite-difference Hessian to precondition DFT's relaxation, 3 runs (22 atoms): 9 to 10 s each on 4 vCPUs (AMD EPYC), summing to 28 s.", "VASP, vdW-DF-cx relaxation in a fixed cell for the elastic constants, 3 runs (22 atoms, 4×4×4 k-mesh): from 73 s (1 step) to 12 min (6 steps) on 32 vCPUs, summing to 23 min.", "Together these used 12 vCPU-hours."]}}